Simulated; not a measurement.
{"title": "The residual resistivity of amorphous ZrN", "composition, at.%": {"Zr": 50.0, "N": 50.0}, "the perfect crystal": "ZrN (rock salt), Fm-3m (225)", "series": ["The residual resistivity of amorphous Zr–N", "The residual resistivity of ZrN (rock salt) as it loses its order", "The residual resistivity of amorphous nitrides"], "method": "The Kubo–Greenwood formula, summed by our own script on the levels and velocities of plane-wave PAW DFT in VASP 6.6.1, in r²SCAN, PBEsol and LDA, all on structures that PBEsol relaxed at 520 eV on 2×2×2 k-points. Each method has one self-consistent run on each cell, on 8 other inequivalent k-points, at 400 eV, with a Gaussian smearing of 0.1 eV and the PBE PAW datasets N and Zr_sv. The runs have no spin, and no moments were tried. A periodic cell conducts perfectly by itself, so each one's conductivity, as a mean over directions, was summed with an added scattering rate η of 0.1 to 0.5 eV (a Lorentzian's half width), and fitted to 1/(ρ + aη) + cη. The result is the cells' mean ρ, and the extrapolation is our own. The atoms are at rest, so it leaves out phonons, as well as grain boundaries, surfaces, spin–orbit coupling and localisation beyond the cell.", "structures found by": "Three glasses of 140 atoms in a cube were quenched on the learned potential PET-MAD-XS, which has no spin, with every mass set to 40 u. Each random packing was held at 4200 K for 4 ps, cooled to 1260 K at a fixed volume, in 5 or 20 ps, and then further at zero pressure. The learned potential PET-MAD relaxed its atoms, and PBEsol then relaxed those and its volume. That is a far faster quench than any real one, and a deposited film may be less dense, differently ordered, partly crystalline or of several phases.", "our tests": "We haven't tested the size of the glass's cell, or the speed of its quench.", "lab check": "This method missed its lab check on glasses. r²SCAN (or PBEsol, for one with moments) was off by a factor of 1.5 on average, where our limit for passing is 1.35, against the measured resistivities of 14 amorphous alloys of transition metals with Si, Al or N. It was too low for 12 of them, and sevenfold too low for the richest in Si. It also put two of Ti with Si in the wrong order, among three pairs that differ only in composition. All were of two elements, only one had N, and none had Cu, Ru, Rh, Ir, B, C, O or two transition metals.", "doubts": ["Some of these results are doubtful; see the notes after them."], "results": {"r²SCAN": {"the residual resistivity, in µΩ·cm": 341, "the same from each cell alone, µΩ·cm": [309, 353, 359], "the same from η of 0.2 to 0.6 eV, µΩ·cm": 341, "states at the Fermi level, per eV and atom": 0.34, "the perfect crystal's states there": 0.31, "energy over the perfect crystal, eV per atom": 0.483}, "PBEsol": {"the residual resistivity, in µΩ·cm": 314, "the same from each cell alone, µΩ·cm": [289, 324, 329], "the same from η of 0.2 to 0.6 eV, µΩ·cm": 313, "states at the Fermi level, per eV and atom": 0.37, "the perfect crystal's states there": 0.32, "energy over the perfect crystal, eV per atom": 0.525}, "LDA": {"the residual resistivity, in µΩ·cm": 311, "the same from each cell alone, µΩ·cm": [287, 321, 326], "the same from η of 0.2 to 0.6 eV, µΩ·cm": 310, "states at the Fermi level, per eV and atom": 0.37, "the perfect crystal's states there": 0.32, "energy over the perfect crystal, eV per atom": 0.551}}, "the methods' range, as % of their mean": 9, "each element's rough share of the states at the Fermi level within the atoms' spheres, in r²SCAN, %": {"Zr": 85, "N": 15}, "the relaxed cells, in PBEsol": {"density, g/cm³": 6.4, "the perfect crystal's density, g/cm³": 7.4, "swelling over the perfect crystal with as many atoms, % by volume (unsure by 0.5 points or more)": 15.6, "shortest and typical distance from an atom of the first element to the nearest of the second, Å": {"N–N": [2.52, 2.79], "N–Zr": [1.99, 2.12], "Zr–Zr": [2.75, 3.0]}}, "the first cell": {"vectors, Å": [[12.347, 0.0, 0.0], [0.0, 12.347, 0.0], [0.0, 0.0, 12.347]], "atoms, Å": [["N", 5.66, 2.24, 6.51], ["N", 1.39, 11.58, 5.18], ["N", 5.84, 7.57, 12.34], ["N", 9.36, 10.67, 2.51], ["N", 6.51, 5.91, 8.21], ["N", 3.8, 10.09, 4.29], ["N", 0.16, 3.19, 5.74], ["N", 6.91, 12.34, 9.13], ["N", 0.97, 9.76, 2.82], ["N", 12.31, 10.13, 7.16], ["N", 9.44, 7.28, 7.78], ["N", 2.63, 2.48, 7.41], ["N", 1.41, 3.43, 9.91], ["N", 11.38, 0.18, 3.34], ["N", 1.72, 6.82, 3.99], ["N", 12.14, 2.69, 0.03], ["N", 3.48, 10.56, 1.49], ["N", 3.08, 8.14, 6.45], ["N", 6.53, 9.76, 1.39], ["N", 6.89, 12.28, 2.84], ["N", 9.27, 10.19, 11.69], ["N", 2.11, 0.82, 2.36], ["N", 2.23, 9.79, 8.79], ["N", 5.56, 2.43, 10.3], ["N", 9.7, 0.36, 8.39], ["N", 7.17, 5.63, 2.62], ["N", 1.55, 7.56, 1.35], ["N", 8.63, 5.14, 6.03], ["N", 0.6, 11.57, 9.96], ["N", 3.1, 8.57, 11.7], ["N", 10.59, 2.64, 2.2], ["N", 10.88, 8.78, 5.07], ["N", 5.71, 7.16, 5.75], ["N", 10.57, 10.34, 9.26], ["N", 0.52, 11.84, 0.48], ["N", 7.5, 5.29, 10.63], ["N", 6.69, 2.8, 3.54], ["N", 11.13, 5.81, 3.62], ["N", 3.54, 4.4, 4.11], ["N", 9.48, 11.14, 5.48], ["N", 8.59, 7.38, 4.1], ["N", 12.0, 5.77, 6.52], ["N", 4.21, 6.46, 9.91], ["N", 10.65, 7.37, 10.59], ["N", 1.03, 7.2, 9.23], ["N", 1.13, 3.71, 2.42], ["N", 8.62, 7.23, 0.56], ["N", 6.77, 9.8, 4.7], ["N", 2.61, 5.32, 7.18], ["N", 8.04, 9.78, 7.87], ["N", 7.78, 0.81, 12.0], ["N", 4.97, 0.88, 0.52], ["N", 4.22, 6.58, 2.39], ["N", 10.59, 0.65, 10.86], ["N", 5.38, 8.4, 8.35], ["N", 4.52, 10.75, 10.4], ["N", 5.27, 10.99, 7.02], ["N", 11.06, 4.05, 8.53], ["N", 9.43, 2.57, 4.76], ["N", 0.07, 9.06, 11.48], ["N", 7.57, 0.73, 5.47], ["N", 2.12, 5.53, 12.0], ["N", 2.66, 1.43, 11.26], ["N", 6.49, 3.59, 0.81], ["N", 3.52, 1.46, 5.04], ["N", 2.37, 12.18, 7.54], ["N", 11.21, 6.5, 0.95], ["N", 9.68, 3.51, 11.16], ["N", 8.63, 2.85, 7.58], ["N", 11.64, 0.59, 6.26], ["Zr", 7.52, 3.11, 5.72], ["Zr", 5.77, 1.18, 4.39], ["Zr", 4.9, 9.22, 5.84], ["Zr", 5.5, 4.58, 9.72], ["Zr", 10.42, 3.91, 6.51], ["Zr", 11.4, 10.85, 2.13], ["Zr", 8.94, 0.15, 3.67], ["Zr", 9.25, 8.71, 9.61], ["Zr", 5.55, 10.6, 3.06], ["Zr", 6.33, 7.17, 10.12], ["Zr", 9.94, 1.84, 0.15], ["Zr", 0.91, 3.86, 7.68], ["Zr", 9.36, 6.42, 2.38], ["Zr", 11.78, 3.95, 10.58], ["Zr", 2.31, 11.32, 3.43], ["Zr", 0.28, 9.25, 9.31], ["Zr", 6.69, 1.94, 8.45], ["Zr", 6.92, 5.64, 0.4], ["Zr", 2.66, 11.69, 9.54], ["Zr", 7.2, 6.01, 4.76], ["Zr", 6.72, 1.56, 1.48], ["Zr", 10.14, 9.5, 7.08], ["Zr", 1.82, 3.49, 12.2], ["Zr", 4.75, 9.75, 12.34], ["Zr", 11.37, 2.08, 4.31], ["Zr", 5.76, 0.32, 10.91], ["Zr", 11.72, 11.09, 5.15], ["Zr", 11.67, 11.98, 8.27], ["Zr", 3.6, 8.64, 9.68], ["Zr", 7.6, 8.83, 12.12], ["Zr", 3.29, 2.44, 9.44], ["Zr", 2.29, 5.6, 2.07], ["Zr", 2.76, 2.54, 3.32], ["Zr", 7.38, 11.05, 6.23], ["Zr", 5.37, 4.35, 2.72], ["Zr", 10.25, 6.81, 5.51], ["Zr", 2.01, 10.26, 6.72], ["Zr", 2.91, 8.46, 2.86], ["Zr", 10.45, 8.45, 0.2], ["Zr", 7.55, 3.09, 11.27], ["Zr", 1.4, 7.0, 7.05], ["Zr", 8.08, 11.33, 1.02], ["Zr", 9.53, 5.78, 11.47], ["Zr", 3.77, 6.41, 4.73], ["Zr", 8.8, 11.9, 10.16], ["Zr", 9.93, 2.29, 9.25], ["Zr", 9.49, 0.92, 6.46], ["Zr", 3.94, 3.53, 6.17], ["Zr", 0.15, 1.34, 1.74], ["Zr", 6.02, 7.65, 2.22], ["Zr", 4.32, 0.53, 6.98], ["Zr", 11.34, 11.03, 11.44], ["Zr", 8.68, 3.47, 2.85], ["Zr", 8.39, 5.05, 8.42], ["Zr", 4.6, 2.87, 12.24], ["Zr", 0.41, 6.91, 11.76], ["Zr", 7.34, 7.75, 7.29], ["Zr", 11.23, 6.36, 8.7], ["Zr", 3.93, 6.67, 12.17], ["Zr", 12.32, 7.69, 2.81], ["Zr", 1.49, 9.63, 0.58], ["Zr", 11.61, 4.42, 1.63], ["Zr", 0.48, 1.15, 10.93], ["Zr", 0.51, 5.06, 4.56], ["Zr", 2.99, 0.21, 0.63], ["Zr", 4.53, 6.54, 7.61], ["Zr", 1.49, 1.19, 6.08], ["Zr", 6.17, 10.28, 8.94], ["Zr", 9.02, 9.39, 4.12], ["Zr", 2.31, 5.49, 9.75]]}, "notes_on_the_results": {"doubts": ["Above about 300 µΩ·cm, localisation and the functionals' too small gaps matter, so the true value may be far higher.", "A glass began to crystallise in its first quench, and was cooled again faster."]}, "run_times": ["melting and quenching, on the learned potential PET-MAD-XS, 3 runs (140 atoms): 1,581 to 2,085 s each on 4 vCPUs (AMD EPYC).", "relaxations with the learned potential PET-MAD, and not DFT, 4 runs (140 to 208 atoms): 24 to 69 s each on 4 vCPUs (AMD EPYC).", "PBEsol relaxation, in VASP, 7 runs (140 to 208 atoms): 373 to 5,358 s each on 32 vCPUs (AMD EPYC, Intel Xeon).", "r²SCAN single point with optical matrix elements, in VASP, 6 runs (140 to 208 atoms): 1,164 to 3,166 s each on 32 vCPUs (AMD EPYC, Intel Xeon).", "PBEsol single point with optical matrix elements, in VASP, 6 runs (140 to 208 atoms): 865 to 1,989 s each on 32 vCPUs (AMD EPYC, Intel Xeon).", "LDA single point with optical matrix elements, in VASP, 6 runs (140 to 208 atoms): 1,013 to 2,506 s each on 32 vCPUs (AMD EPYC, Intel Xeon)."]}